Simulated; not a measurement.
{"formula": "CoSi", "space_group": "Pm-3m", "property": "pair of antisites", "of": {"defect": "Co and Si on each other's sites", "charge": 0}, "method": {"name": "r²SCAN supercell, relaxed in a fixed cell", "program": "dft", "known_error": "It wasn't checked against measurement; in seven tests a larger cell changed it by up to 0.34 eV, and may change it by more where the two atoms aren't neighbours or leave their sites."}, "notes": ["Two nearby atoms of unlike elements, from among Co and Si, were exchanged in a ferromagnetic supercell of 64 atoms that repeats every 9.6 Å, and all atoms were relaxed in the fixed cell.", "The remaining notes are on the crystal's structure and ground state.", "A real form can lie above another if it is made at high pressure or temperature. DFT can also misrank two forms, as r²SCAN puts rutile above anatase, and hcp Co above bcc.", "r²SCAN puts the magnetic metals Cr, Fe and Co too low in energy beside many of their compounds, so one that has been made can seem unstable, most of all where that element is among its competing phases.", "r²SCAN can give a metal moments that are too large, or that the real one lacks, and can choose the wrong order."], "caution": "The crystal's structure or ground state is in some doubt; see the notes after the results.", "values": {"energy_to_exchange_two_nearby_atoms_eV": 2.49}, "structure": {"cell": {"a": 2.763}, "sites": [["Co", "1a", 0, 0, 0], ["Si", "1b", 0.5, 0.5, 0.5]], "relaxed_in": "r²SCAN", "starting_structure": "a calculated one from the Materials Project"}, "ground_state": {"method": "r²SCAN", "program": "dft", "energy_above_hull_meV_per_atom": 154, "magnetic_order": "ferromagnetic"}, "notes_on_the_results": {"notes": ["The pair is Co–Si (2.39 Å), whose exchange takes 2.49 eV.", "The mean distance to the atoms that were nearest to each site goes from 2.39 to 2.41 Å with Si on Co's site (7 Si and 1 Co, which end at 2.17 to 2.46 Å) and from 2.39 to 2.57 Å with Co on Si's site (1 Si and 7 Co, which end at 2.17 to 2.84 Å). The distances that shorten by 0.4 Å or more, to under 3.6 Å, are 3 Co–Si from 2.76 to 2.34 Å.", "The exchanged atoms' moments: Co +0.0 μB, against +0.9 on its own site. Each is counted in a sphere whose size follows the atom's shortest bond, so part of a change can come from that. It changes the crystal's net moment by −1.95 μB.", "A learned potential (PET-OMat) gave DFT its first guess, and found no other low minimum by pushing the atoms around this pair, leaving aside any in which it goes back.", "The remaining notes are on the crystal's structure and ground state.", "The crystal lies 154 meV per atom above another structure of this formula, a measured one (COD 1010036) in space group P2_13."]}, "run_times": {"this_property": ["The learned potential PET-OMat, relaxations of a supercell with an antisite pair (64 atoms, 1 defect position): 26 s on 16 vCPUs (Intel Xeon).", "r²SCAN relaxation in a fixed cell, 2 runs (64 atoms, 3×3×3 k-mesh, spin-polarised): 5 s (4 steps) and 6 s (6 steps) on one H100 GPU.", "r²SCAN single point, 4 runs (spin-polarised): from 3 s (2 atoms, 864 k-points) to 4.1 min (64 atoms, 3×3×3 k-mesh) on 4 vCPUs, summing to 6.6 min.", "r²SCAN single point (64 atoms, 6×6×6 k-mesh, spin-polarised): 8 s on one H100 GPU.", "Together these used 33 vCPU-minutes and 19 s of an H100.", "Its runs, timed or not, include those on the perfect crystal."]}}